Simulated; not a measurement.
{"formula": "HgBeTe2", "space_group": "Pmc2_1", "property": "spin–orbit splittings at the band edges", "method": {"name": "r²SCAN with spin–orbit coupling", "program": "dft", "known_error": "In our tests on 11 semiconductors with no atom heavier than tellurium, r²SCAN's split-off energies were typically 5% under the measured ones (in Carrier and Wei, arXiv:cond-mat/0403409), while its gaps are usually too narrow, and its spin splittings have had only one test against measurement (Sakano et al., arXiv:1205.3005)."}, "notes": ["The bands, and so the gap, were made self-consistent with spin–orbit coupling, with no atom moved.", "Coordinates of k are in the reciprocal axes of the conventional cell.", "The remaining notes are on the crystal's structure and ground state.", "Without spin–orbit coupling, a narrow gap in r²SCAN+rVV10 of a compound of Sb, Te, Hg or Tl can be too wide as well as too narrow.", "With spin–orbit coupling a gap in r²SCAN+rVV10 is usually too narrow, so it needn't be nearer the real one than the gap without."], "caution": "Some of these results are doubtful; see the notes after them.", "values": {"r²SCAN_gap_without_the_coupling_eV": 0.94, "r²SCAN_gap_with_the_coupling_eV": 0.76, "valence_top_at": "Γ", "conduction_bottom_at": "near k = (0.49, 0.5, 0.4)", "valence_spin_splitting_meV": 0, "valence_spin_splitting_coefficient_α_eV_Å": 0.33, "conduction_spin_splitting_meV": 6}, "structure": {"cell": {"a": 4.214, "b": 7.481, "c": 7.079}, "sites": [["Hg", "2a", 0, 0.1721, 0], ["Be", "2b", 0.5, 0.343, 0.4889], ["Te", "2a", 0, 0.19, 0.3944], ["Te", "2b", 0.5, 0.3668, 0.8352]], "relaxed_in": "r²SCAN+rVV10", "starting_structure": "a calculated one from the Alexandria database"}, "ground_state": {"method": "r²SCAN+rVV10", "program": "dft", "energy_above_hull_meV_per_atom": 36, "magnetic_order": "none"}, "notes_on_the_results": {"notes": ["Without the coupling, the valence edge at Γ has three levels within 466 meV. With it, the second pair of levels there lies 323 meV lower than the first, and the third 640 meV lower. The closest fit to one threefold level has a split-off energy of 365 meV. That doesn't count as a value, since levels so far apart may be unrelated, and fit by chance.", "Without the coupling, the conduction edge isn't a threefold level that lies clear of the other bands, so it gets no split-off energy.", "Spins at the valence edge: the band's two branches lie within 1 meV of each other. Near Γ they part by 2αk, with a linear coefficient α of 0.33 eV Å along [1 0 0], 0.05 along [0 1 0], and next to nothing at right angles to both. The spins keep mostly to one axis, along [0 1 0]. Their component along it makes up 98% of their squared length, with each direction of k weighted by its splitting squared. Rashba's pattern makes up 63% of the spins' squared length, with the same weights.", "Spins at the conduction edge: the band's two branches lie 5.8 meV apart. The edge lies 0.094 Å⁻¹ from the zone-boundary point k = (0.5, 0.5, 0.5), where time reversal makes them meet, and 87 meV lower than the band there. That is more than the splitting, so the edge has been moved by something else, and no linear coefficient describes it."]}, "run_times": {"this_property": ["r²SCAN single point, 2 runs (8 atoms): 12 s (54 k-points) and 17 s (168 k-points) on 4 vCPUs (AMD EPYC).", "r²SCAN single point with band energies (8 atoms, 108 k-points, bands at 136 k-points): 13 s on 16 vCPUs (AMD EPYC).", "r²SCAN single point with band energies (8 atoms, 108 k-points, bands at 11 k-points): 15 s on 4 vCPUs (AMD EPYC).", "r²SCAN+SOC single point with band energies (8 atoms, 72 k-points, with a search for the band edges over many further k-points): 43 s on 16 vCPUs (AMD EPYC).", "Together these used 18 vCPU-minutes."]}}